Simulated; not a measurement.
{"formula": "RhSnSbO6", "space_group": "P4_2nm", "property": "electric field gradients and quadrupole couplings", "method": {"name": "r²SCAN", "program": "dft", "known_error": "In our tests on 74 crystals, 83 quadrupole couplings of various elements lay typically 10% from the measured ones, and within 25% four times in five, though small ones can be far off."}, "notes": ["The gradients are for atoms at rest. Vzz is the tensor's principal value of largest size. A coupling is the size of eQVzz/h, for the isotope's tabulated quadrupole moment Q (Stone, IAEA, INDC(NDS)-0833, 2021). A site's number counts its element's sites in the structure's order.", "Spin–orbit coupling is left out, which can move the gradients at and beside Sn and Sb. In our tests it moved some heavy elements' by next to nothing, and Bi's in Bi₂Se₃ by over half.", "The remaining notes are on the crystal's structure and ground state.", "In our tests on compounds of Rh, Ir, Pd, Pt or Au with oxygen or a halogen, the gap in r²SCAN was typically 30 to 50% narrower than HSE06's, which may itself be too wide."], "caution": "Some of these results are doubtful; see the notes after them.", "values": {"sites": {"Rh": {"Vzz_1e21_V_per_m2": 4.67, "asymmetry": 0.6}, "Sn": {"Vzz_1e21_V_per_m2": 5.36, "asymmetry": 0.95}, "Sb": {"Vzz_1e21_V_per_m2": -5.01, "asymmetry": 0.71, "Vzz_axis": "along c", "isotope": "121Sb", "quadrupole_coupling_size_MHz": 65.8, "highest_NQR_line_MHz": 18.3}, "O1": {"Vzz_1e21_V_per_m2": -13.0, "asymmetry": 0.23, "isotope": "17O", "quadrupole_coupling_size_MHz": 8.02, "highest_NQR_line_MHz": 2.38}, "O2": {"Vzz_1e21_V_per_m2": -13.4, "asymmetry": 0.32, "isotope": "17O", "quadrupole_coupling_size_MHz": 8.32, "highest_NQR_line_MHz": 2.45}, "O3": {"Vzz_1e21_V_per_m2": -12.9, "asymmetry": 0.39, "isotope": "17O", "quadrupole_coupling_size_MHz": 7.99, "highest_NQR_line_MHz": 2.33}}}, "structure": {"cell": {"a": 4.673, "c": 9.451}, "sites": [["Rh", "2a", 0, 0, 0], ["Sn", "2a", 0, 0, 0.3331], ["Sb", "2a", 0, 0, 0.6657], ["O", "4c", 0.1891, 0.1891, 0.8299], ["O", "4c", 0.193, 0.193, 0.5037], ["O", "4c", 0.1972, 0.1972, 0.1659]], "relaxed_in": "r²SCAN", "starting_structure": "a calculated one from the Alexandria database"}, "ground_state": {"method": "r²SCAN", "program": "dft", "energy_above_hull_meV_per_atom": 2, "magnetic_order": "none"}, "notes_on_the_results": {"notes": ["By Löwdin's projections, Sb's p orbital along the axis of Vzz holds 0.57 electrons, and the two across it 0.58 each on average. These counts move charge from anions to cations, so they compare only between sites with like neighbours, and to about 0.03 electron. In our tests an imbalance of under 0.2 electron followed the gradient poorly.", "Where the asymmetry is near 1, Vzz's sign and axis say little."]}, "run_times": {"this_property": ["r²SCAN single point with electric field gradients (18 atoms, 192 k-points): 19 s on 4 vCPUs (AMD EPYC).", "r²SCAN single point (18 atoms, 192 k-points): 27 s on 4 vCPUs (AMD EPYC).", "Together these used 3.1 vCPU-minutes."]}}